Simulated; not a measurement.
{"formula": "CrBr3", "space_group": "R-3", "property": "lattice thermal conductivity", "of": {"temperature_K": 300}, "method": {"name": "the phonons' Boltzmann equation with three-phonon, four-phonon and isotope scattering but none by spins, and wave-like tunnelling between branches, on forces from r²SCAN+U+rVV10", "program": "The DFT code, phono3py 4.13 and FourPhonon 1.3, with our own scripts for the force constants", "known_error": "In our test of r²SCAN+rVV10 near 300 K on 14 crystals of layers or chains, and none of molecules, it was typically a factor of 1.4 from the measured value, and mostly too high. None of those was a metal or a magnet, or held hydrogen."}, "notes": ["The conductivity is a mean over directions, for the perfect lattice as it is at 0 K, whether or not that survives to this temperature.", "The force constants were fitted to the forces in 170 randomly displaced supercells, with Born charges found by perturbation theory with PBEsol+U, on the crystal as relaxed in that, with a U of 2.8 eV on Cr.", "Across weak bonds the value is the least sure: in three layered crystals, other random supercells moved it by 11 to 24%, and the ratio of the best direction to the worst by up to 37%.", "The forces are those of the ferromagnetic state that was calculated, at 0 K. Heat that the spins carry is left out, and so is their scattering of phonons. That scattering would lower the lattice's part, above all where the spins are disordered. In our test at 300 K, MnF₂, MnO and MnTe, and NiO and Fe₂O₃ with a U, came out at 0.7 to 1.4 times their measured conductivities, but Cr₂O₃ at 3.4 times.", "The strongest bonds set the cubic forces' share, which says little of a loosely held atom.", "The carriers' medians are weighted by the heat that each mode carries, and that of the free path needn't be the product of the other two. These medians follow whichever modes still carry the heat, so more scattering can raise them.", "The carriers' speed along a direction is only its part that way, and the figures that name no direction are of the mean.", "Branches are counted from the lowest at each wavevector.", "The phonons' mesh has 1,089 wavevectors, and a listed mode's share of the heat is that of all its equivalent wavevectors together. The modes nearest Γ also stand for the longer waves that the mesh misses, so their shares, and those of the lowest frequencies, depend on the mesh.", "Tunnelling between branches is in the conductivity, and is left out of the shares of the heat and of the medians.", "The grains' walls are taken to scatter every phonon. The values by axis within one grain include tunnelling.", "The heat capacity and the diffusivity too are the vibrations' alone.", "Wavevectors q are in the reciprocal axes of the conventional cell.", "The remaining notes are on the crystal's structure and ground state.", "In our tests on five chlorides and bromides, the gap in r²SCAN with a U was up to 1.5 eV too narrow.", "r²SCAN+U+rVV10 can choose the wrong magnetic order, or give one to a crystal that really has none."], "caution": "Some of these results are doubtful; see the notes after them.", "values": {"conductivity_W_per_m_K": 4.0, "conductivity_by_axis_W_per_m_K": {"a": 5.7, "b": 5.7, "c": 0.82}, "isotopically_pure_conductivity_W_per_m_K": 4.1, "conductivity_in_100_nm_grains_W_per_m_K": 2.9, "conductivity_by_axis_within_one_100_nm_grain_W_per_m_K": {"a": 4.0, "b": 4.0, "c": 0.57}, "frequency_below_which_heat_is_carried_in_100_nm_grains_cm-1": {"50%": 53, "90%": 121}, "percent_of_heat_by_the_lowest_three_branches_in_100_nm_grains": 66, "lattice_thermal_diffusivity_mm2_per_s": 2.8, "isochoric_heat_capacity_MJ_per_m3_K": 1.47, "heat_carriers": {"median_free_path_nm": 26, "median_speed_km_per_s": 1.8, "median_lifetime_ps": 13, "percent_of_heat_capacity_that_carries_half_the_heat": 2.9}, "heat_carriers_along_the_best_direction": {"median_speed_km_per_s": 1.5, "median_lifetime_ps": 13, "percent_of_heat_capacity_that_carries_half_the_heat": 2.0}, "heat_carriers_along_the_worst_direction": {"median_speed_km_per_s": 1.2, "median_lifetime_ps": 23, "percent_of_heat_capacity_that_carries_half_the_heat": 0.31}, "frequency_below_which_heat_is_carried_cm-1": {"50%": 44, "90%": 114}, "percent_of_heat_by_frequency_cm-1": {"0 to 20": 11, "20 to 40": 33, "40 to 60": 22, "60 to 80": 11, "80 to 100": 8, "100 to 120": 7, "120 to 140": 5, "over 140": 2}, "percent_of_heat_by_branch": {"1": 17, "2": 23, "3": 33, "4": 2, "5": 3, "6": 3, "7 to 24": 19}, "modes_that_carry_the_most_heat": [{"branch": 3, "at": "q = (1/11, 0, 0)", "equivalent_wavevectors": 6, "frequency_cm-1": 20, "speed_km_per_s": 3.6, "lifetime_ps": 66, "percent_of_heat": 4.2}, {"branch": 2, "at": "q = (1/11, 0, 0)", "equivalent_wavevectors": 6, "frequency_cm-1": 12, "speed_km_per_s": 2.2, "lifetime_ps": 140, "percent_of_heat": 3.1}, {"branch": 3, "at": "q = (1/11, 0, 1/3)", "equivalent_wavevectors": 6, "frequency_cm-1": 22, "speed_km_per_s": 3.3, "lifetime_ps": 38, "percent_of_heat": 1.9}, {"branch": 3, "at": "q = (0, 1/11, 1/3)", "equivalent_wavevectors": 6, "frequency_cm-1": 22, "speed_km_per_s": 3.3, "lifetime_ps": 36, "percent_of_heat": 1.8}, {"branch": 1, "at": "q = (0, 1/11, 1/3)", "equivalent_wavevectors": 6, "frequency_cm-1": 14, "speed_km_per_s": 2.0, "lifetime_ps": 70, "percent_of_heat": 1.3}, {"branch": 3, "at": "q = (1/11, 1/11, 0)", "equivalent_wavevectors": 6, "frequency_cm-1": 35, "speed_km_per_s": 3.4, "lifetime_ps": 31, "percent_of_heat": 1.3}, {"branch": 1, "at": "q = (1/11, 0, 1/3)", "equivalent_wavevectors": 6, "frequency_cm-1": 14, "speed_km_per_s": 2.0, "lifetime_ps": 67, "percent_of_heat": 1.3}, {"branch": 3, "at": "q = (2/11, −1/11, 1/3)", "equivalent_wavevectors": 6, "frequency_cm-1": 35, "speed_km_per_s": 3.3, "lifetime_ps": 29, "percent_of_heat": 1.1}], "heat_capacity_weighted_anharmonic_linewidth_percent_of_frequency": 0.9, "cubic_forces_at_classical_thermal_displacements_percent_of_harmonic": 17, "four_phonon_percent_of_heat_carrying_phonons_scattering": 8, "tunnelling_percent_of_conductivity": 2}, "structure": {"cell": {"a": 6.34, "c": 18.343}, "sites": [["Cr", "6c", 0, 0, 0.1664], ["Br", "18f", -0.0184, 0.3159, 0.0883]], "relaxed_in": "r²SCAN+U+rVV10 (U = 1 eV on Cr)", "starting_structure": "a measured one from the Crystallography Open Database"}, "ground_state": {"method": "r²SCAN+U+rVV10", "program": "dft", "energy_above_hull_meV_per_atom": 0, "magnetic_order": "ferromagnetic"}, "notes_on_the_results": {"notes": ["The conductivity would be 10% higher without four-phonon scattering, and 6% lower in the relaxation-time approximation.", "Our own correction for the longest sound waves, which phono3py's mesh samples poorly, gives 7% of the conductivity.", "By the fitted force constants, the lowest optical mode at Γ is 73 cm⁻¹, with 100% of its kinetic energy on Br; and the lowest mode of the waves that double the cell, at q = (0, 0, 3/2), is 21 cm⁻¹, moving the atoms mostly perpendicular to c, with 81% of its kinetic energy on Br and 19% on Cr. Under 40 cm⁻¹ the fit can be off by tens of cm⁻¹, and can hide a weak instability. A mode can be low because its atoms are heavy, so these shares needn't show which atom is held most loosely.", "A separate calculation of its harmonic spectrum, by frozen waves, found no imaginary mode at its own wavevectors."]}, "run_times": {"this_property": ["Drawing of randomly displaced supercells: 1 s on 4 vCPUs (AMD EPYC).", "r²SCAN+U+rVV10 single point, 164 runs (spin-polarised): from 6 s (40 atoms, 2 k-points) to 25 s (40 atoms, 2×2×2 k-mesh) on 16 vCPUs, summing to 31 min.", "r²SCAN+U+rVV10 single point, 10 runs (24 atoms, 4 k-points, spin-polarised): 13 to 16 s each on 4 vCPUs (AMD EPYC), summing to 2.5 min.", "PBEsol+U single point (8 atoms, 50 k-points, spin-polarised): 6 s on 4 vCPUs (AMD EPYC).", "PBEsol+U relaxation (8 atoms, 50 k-points, spin-polarised, 7 steps): 10 s on 4 vCPUs (AMD EPYC).", "PBEsol+U relaxation (8 atoms, 196 k-points, spin-polarised, 2 steps): 5 s on 16 vCPUs (AMD EPYC).", "PBEsol+U single point with band energies (8 atoms, 196 k-points, bands at 66 k-points, spin-polarised): 22 s on 16 vCPUs (Intel Xeon).", "PBEsol+U single point with band energies, 2 runs (8 atoms, 196 k-points, spin-polarised): 14 s (bands at 45 k-points) and 17 s (bands at 43 k-points) on 4 vCPUs (AMD EPYC).", "PBEsol+U DFPT permittivity and Born charges with their ground state (8 atoms, 81 k-points, 200-point k-mesh for the field's response in a reduced basis, 600-point k-mesh for the sum of the electric susceptibility, spin-polarised): 88 s on 16 vCPUs (AMD EPYC).", "phono3py and FourPhonon, phonon Boltzmann transport with three-phonon scattering and randomly sampled four-phonon processes, after a fit of force constants to given forces (8 atoms, 1,089 three-phonon q-points): 2.4 min on 16 vCPUs (AMD EPYC).", "Together these used 9.6 vCPU-hours."]}}